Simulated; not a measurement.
{"formula": "IrO2", "space_group": "P4_2/mnm", "property": "relaxed structure and ground state", "method": {"name": "vdW-DF2", "program": "VASP 6.6.1", "in_general": "The crystal is relaxed with density functional theory in VASP, a plane-wave PAW code, using vdW-DF2, a nonlocal van der Waals functional, with spin. DFT starts from a learned potential's guess (PET-MAD or PET-OMat) where that lies near the starting structure, and from the starting structure too where the guess goes far. A few collinear magnetic orders are tried wherever a moment survives, and the relaxation keeps the starting symmetry unless such an order lowers it. All this is at 0 K, for perfectly ordered crystals, without zero-point energy, spin–orbit coupling or a Hubbard U. VASP gives the energies, forces and stresses, and our own optimiser moves the atoms and the cell, with the stress corrected for the finite cutoff."}, "structure": {"cell": {"a": 4.626, "c": 3.255}, "sites": [["Ir", "2a", 0, 0, 0], ["O", "4f", 0.3082, 0.3082, 0]], "relaxed_in": "vdW-DF2", "starting_structure": "a measured one from the Crystallography Open Database", "before_relaxation": {"space_group": "P4_2/mnm", "cell": {"a": 4.505, "c": 3.159}, "sites": [["Ir", "2a", 0, 0, 0], ["O", "4f", 0.3077, 0.3077, 0]]}}, "values": {"volume_Å3_per_atom": 11.61, "density_g_per_cm3": 10.69, "formation_energy_eV_per_atom": -1.104, "band_gap_eV": 0.0, "magnetic_order": "none"}, "measured": ["Measured at an unlisted temperature: a = 4.505 Å and c = 3.159 Å (Bolzan et al., Acta Crystallographica B, 1997; COD 2101854). The relaxed volume is 8.7% larger. In the measured cell, the relaxed fractional coordinates put every atom within 0.01 Å of its measured place."], "notes_on_the_results": {"notes": ["Relaxed IrO₂: space group P4_2/mnm, 6 atoms in the primitive cell, 11.61 Å³ per atom, 10.69 g/cm³", "Neighbours: Ir has 6 O (2 at 2.02 and 4 at 2.06 Å) [IrO₆ octahedron, angles 75 to 105°]. O has 3 Ir (1 at 2.02 and 2 at 2.06 Å). The shortest Ir–Ir distance is 3.26 Å.", "Formation energy: −1.104 eV per atom, from fcc Ir (space group Fm-3m) and O₂ molecules.", "Magnetism: no moments. No lower state came from starting with parallel or opposed spins.", "Band gap (vdW-DF2): none, so it is a metal. The density of states at the Fermi level, averaged over about 0.1 eV, is 0.57 per eV per atom."]}, "run_times": {"this_calculation": ["VASP, vdW-DF2 single point, 11 runs: from 23 s (6 atoms, 72 k-points, spin-polarised, light settings) to 2.0 min (12 atoms, 96 k-points, spin-polarised, light settings) on 16 vCPUs, summing to 9.8 min.", "The learned potential PET-OMat, finite-difference Hessian to precondition DFT's relaxation (6 atoms): 9 s on 4 vCPUs (AMD EPYC).", "VASP, vdW-DF2 relaxation (6 atoms, 300 k-points, 4 steps): 81 s on 16 vCPUs (AMD EPYC).", "VASP, vdW-DF2 single point with band energies (6 atoms, 576 k-points, bands at 163 k-points): 65 s on 16 vCPUs (AMD EPYC).", "Together these used 3.3 vCPU-hours."]}}